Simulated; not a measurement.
{"material": "amorphous Ti₀.₈Y₀.₂O₁.₉ on GaN", "family": "amorphous insulators on GaN and silicon carbide", "design": {"channel": "GaN", "host": "Ti", "guest": "Y", "share": 0.2, "nitrogen": 0}, "what": "one periodic stack of amorphous Ti₀.₈Y₀.₂O₁.₉ and GaN(0001), with two interfaces", "formula": "Ga120Ti32Y8H18N120O85", "method": "Quenched from the melt with the learned potential PET-MAD, and partly relaxed in r²SCAN with the channel's inner planes held. The barriers use this stack's line-up, HSE06 edges for the channel, and dielectric-dependent PBE0 edges for the vibrating glass. The channel is two mirrored halves, whose backs are capped with hydrogen and face each other across a gap.", "check_against_measurements": {"summary": "Barriers for holes were compared with 18 photoemission values from three groups, mostly of simple oxides on GaN. A change of insulator within one group's values was 0.63 eV off, against 1.03 eV for predicting no change, but among the metal oxides alone it was hardly better than predicting no change. Barriers for electrons failed the same check (1.6 eV off, no better than no change), and oxynitrides, the interface's own dipole and the other properties are unchecked.", "properties": {"barrier for holes": {"bar": "missed, with an error in a change of 0.63 eV, where 0.5 was allowed and predicting no change gives 1.03", "least_change_taken_as_resolved": "0.65 eV"}}, "failed": {"barrier for electrons": "an error in a change of 1.63 eV, against a bar of 0.50 and 1.60 for predicting no change"}}, "caveats": ["The hybrid's gaps of these glasses can miss those of real films by about 2 eV either way. Silica's is 9.9 eV against a measured 8.9 (Afanas'ev and Stesmans, 2000), and MgO's barriers on GaN are 2.3 eV for holes and 0.1 for electrons, against a measured 1.2 and 2.8 (Supardan and colleagues, 2019)."], "caution": "Some of these results are doubtful; see the notes after them.", "against_photoemission": "This very pair wasn't compared. In the check's TiO₂ on GaN, the insulator's conduction edge over the channel's valence edge is 0.53 eV above one group's measured value, and the barrier for holes is 0.34 eV above one group's measured value. This design may miss by another amount.", "quench_ps": 13.8, "barriers_ev": {"electrons": 0.86, "holes": 0.91}, "r2scan_gap_at_one_k_point_ev": 2.185, "largest_force_left_ev_angstrom": 0.209, "structure_from_learned_potential": {"lattice_angstrom": [[9.567, 5.524, 0.0], [-9.567, 5.524, 0.0], [0.0, 0.0, 46.561]], "sites_fractional": [["Ga", 0.9972, 0.4995, 0.6023], ["Ga", 0.1678, 0.8386, 0.6018], ["Ga", 0.0001, 0.0028, 0.6009], ["Ga", 0.1642, 0.3365, 0.6011], ["Ga", 0.3295, 0.6638, 0.5997], ["Ga", 0.3367, 0.1787, 0.6065], ["Ga", 0.504, 0.5085, 0.5994], ["Ga", 0.6676, 0.8384, 0.6004], ["Ga", 0.4944, 0.9937, 0.6042], ["Ga", 0.6688, 0.3318, 0.6056], ["Ga", 0.8364, 0.6713, 0.6039], ["Ga", 0.8349, 0.1702, 0.6028], ["N", 0.1635, 0.6689, 0.5888], ["N", 0.3351, 0.0099, 0.5906], ["N", 0.1693, 0.1705, 0.5895], ["N", 0.3318, 0.4999, 0.5865], ["N", 0.4967, 0.8311, 0.5874], ["N", 0.5054, 0.3377, 0.5902], ["N", 0.6735, 0.6739, 0.5883], ["N", 0.8349, 0.0046, 0.5879], ["N", 0.6621, 0.1622, 0.5902], ["N", 0.831, 0.5013, 0.59], ["N", 0.0008, 0.8357, 0.588], ["N", 0.9987, 0.3354, 0.5876], ["Ga", 0.1657, 0.6668, 0.5467], ["Ga", 0.3342, 0.0024, 0.5479], ["Ga", 0.168, 0.1673, 0.5472], ["Ga", 0.3328, 0.4998, 0.5456], ["Ga", 0.4996, 0.8336, 0.5462], ["Ga", 0.5009, 0.3326, 0.5477], ["Ga", 0.6685, 0.668, 0.5465], ["Ga", 0.8338, 0.0012, 0.5464], ["Ga", 0.6658, 0.1659, 0.5478], ["Ga", 0.8324, 0.4999, 0.5476], ["Ga", 0.9997, 0.8331, 0.5467], ["Ga", 0.9997, 0.3333, 0.5464], ["N", 0.0, 0.5, 0.5331], ["N", 0.1667, 0.8333, 0.5331], ["N", 0.0, 0.0, 0.5331], ["N", 0.1667, 0.3333, 0.5331], ["N", 0.3333, 0.6667, 0.5331], ["N", 0.3333, 0.1667, 0.5331], ["N", 0.5, 0.5, 0.5331], ["N", 0.6667, 0.8333, 0.5331], ["N", 0.5, 0.0, 0.5331], ["N", 0.6667, 0.3333, 0.5331], ["N", 0.8333, 0.6667, 0.5331], ["N", 0.8333, 0.1667, 0.5331], ["Ga", 0.0, 0.5, 0.491], ["Ga", 0.1667, 0.8333, 0.491], ["Ga", 0.0, 0.0, 0.491], ["Ga", 0.1667, 0.3333, 0.491], ["Ga", 0.3333, 0.6667, 0.491], ["Ga", 0.3333, 0.1667, 0.491], ["Ga", 0.5, 0.5, 0.491], ["Ga", 0.6667, 0.8333, 0.491], ["Ga", 0.5, 0.0, 0.491], ["Ga", 0.6667, 0.3333, 0.491], ["Ga", 0.8333, 0.6667, 0.491], ["Ga", 0.8333, 0.1667, 0.491], ["N", 0.1667, 0.6667, 0.4773], ["N", 0.3333, 1.0, 0.4773], ["N", 0.1667, 0.1667, 0.4773], ["N", 0.3333, 0.5, 0.4773], ["N", 0.5, 0.8333, 0.4773], ["N", 0.5, 0.3333, 0.4773], ["N", 0.6667, 0.6667, 0.4773], ["N", 0.8333, 1.0, 0.4773], ["N", 0.6667, 0.1667, 0.4773], ["N", 0.8333, 0.5, 0.4773], ["N", 0.0, 0.8333, 0.4773], ["N", 1.0, 0.3333, 0.4773], ["Ga", 0.1667, 0.6667, 0.4353], ["Ga", 0.3333, 1.0, 0.4353], ["Ga", 0.1667, 0.1667, 0.4353], ["Ga", 0.3333, 0.5, 0.4353], ["Ga", 0.5, 0.8333, 0.4353], ["Ga", 0.5, 0.3333, 0.4353], ["Ga", 0.6667, 0.6667, 0.4353], ["Ga", 0.8333, 1.0, 0.4353], ["Ga", 0.6667, 0.1667, 0.4353], ["Ga", 0.8333, 0.5, 0.4353], ["Ga", 0.0, 0.8333, 0.4353], ["Ga", 1.0, 0.3333, 0.4353], ["N", 0.0, 0.5, 0.4215], ["N", 0.1667, 0.8333, 0.4215], ["N", 0.0, 0.0, 0.4215], ["N", 0.1667, 0.3333, 0.4215], ["N", 0.3333, 0.6667, 0.4215], ["N", 0.3333, 0.1667, 0.4215], ["N", 0.5, 0.5, 0.4215], ["N", 0.6667, 0.8333, 0.4215], ["N", 0.5, 0.0, 0.4215], ["N", 0.6667, 0.3333, 0.4215], ["N", 0.8333, 0.6667, 0.4215], ["N", 0.8333, 0.1667, 0.4215], ["Ga", 0.0, 0.5, 0.3795], ["Ga", 0.1667, 0.8333, 0.3795], ["Ga", 0.0, 0.0, 0.3795], ["Ga", 0.1667, 0.3333, 0.3795], ["Ga", 0.3333, 0.6667, 0.3795], ["Ga", 0.3333, 0.1667, 0.3795], ["Ga", 0.5, 0.5, 0.3795], ["Ga", 0.6667, 0.8333, 0.3795], ["Ga", 0.5, 0.0, 0.3795], ["Ga", 0.6667, 0.3333, 0.3795], ["Ga", 0.8333, 0.6667, 0.3795], ["Ga", 0.8333, 0.1667, 0.3795], ["N", 0.1667, 0.6667, 0.3657], ["N", 0.3333, 1.0, 0.3657], ["N", 0.1667, 0.1667, 0.3657], ["N", 0.3333, 0.5, 0.3657], ["N", 0.5, 0.8333, 0.3657], ["N", 0.5, 0.3333, 0.3657], ["N", 0.6667, 0.6667, 0.3657], ["N", 0.8333, 1.0, 0.3657], ["N", 0.6667, 0.1667, 0.3657], ["N", 0.8333, 0.5, 0.3657], ["N", 0.0, 0.8333, 0.3657], ["N", 1.0, 0.3333, 0.3657], ["H", 0.3333, 1.0, 0.3438], ["H", 0.1667, 0.1667, 0.3438], ["H", 0.3333, 0.5, 0.3438], ["H", 0.5, 0.8333, 0.3438], ["H", 0.6667, 0.6667, 0.3438], ["H", 0.6667, 0.1667, 0.3438], ["H", 0.8333, 0.5, 0.3438], ["H", 0.0, 0.8333, 0.3438], ["H", 1.0, 0.3333, 0.3438], ["Ga", 0.0039, 0.5002, 0.0032], ["Ga", 0.1657, 0.829, 0.0018], ["Ga", 0.9979, 0.9931, 0.9969], ["Ga", 0.1638, 0.3304, 0.9993], ["Ga", 0.3317, 0.6621, 0.0006], ["Ga", 0.3337, 0.1622, 1.0], ["Ga", 0.4958, 0.4915, 0.9999], ["Ga", 0.6641, 0.8272, 0.0014], ["Ga", 0.5009, 0.996, 0.0018], ["Ga", 0.6721, 0.3314, 0.001], ["Ga", 0.8374, 0.6624, 0.9995], ["Ga", 0.8295, 0.158, 0.9993], ["N", 0.1704, 0.6662, 0.0155], ["N", 0.3348, 0.9983, 0.0145], ["N", 0.1657, 0.1634, 0.0121], ["N", 0.3308, 0.4944, 0.0143], ["N", 0.4975, 0.8283, 0.0147], ["N", 0.5019, 0.3286, 0.0131], ["N", 0.6666, 0.6597, 0.0126], ["N", 0.8327, 0.9936, 0.0136], ["N", 0.6665, 0.1626, 0.0142], ["N", 0.8358, 0.4985, 0.0153], ["N", 0.9996, 0.83, 0.0139], ["N", 0.9955, 0.3261, 0.0133], ["Ga", 0.1678, 0.6672, 0.0567], ["Ga", 0.3337, 0.0002, 0.0561], ["Ga", 0.166, 0.1658, 0.0548], ["Ga", 0.3328, 0.4991, 0.0558], ["Ga", 0.4994, 0.8325, 0.0563], ["Ga", 0.5002, 0.3327, 0.0555], ["Ga", 0.667, 0.6655, 0.0553], ["Ga", 0.834, 0.9994, 0.0554], ["Ga", 0.6672, 0.1663, 0.0559], ["Ga", 0.8336, 0.5005, 0.0564], ["Ga", 0.9996, 0.8333, 0.0555], ["Ga", 0.9993, 0.3316, 0.0556], ["N", 0.0, 0.5, 0.0695], ["N", 0.1667, 0.8333, 0.0695], ["N", 0.0, 0.0, 0.0695], ["N", 0.1667, 0.3333, 0.0695], ["N", 0.3333, 0.6667, 0.0695], ["N", 0.3333, 0.1667, 0.0695], ["N", 0.5, 0.5, 0.0695], ["N", 0.6667, 0.8333, 0.0695], ["N", 0.5, 0.0, 0.0695], ["N", 0.6667, 0.3333, 0.0695], ["N", 0.8333, 0.6667, 0.0695], ["N", 0.8333, 0.1667, 0.0695], ["Ga", 0.0, 0.5, 0.1116], ["Ga", 0.1667, 0.8333, 0.1116], ["Ga", 0.0, 0.0, 0.1116], ["Ga", 0.1667, 0.3333, 0.1116], ["Ga", 0.3333, 0.6667, 0.1116], ["Ga", 0.3333, 0.1667, 0.1116], ["Ga", 0.5, 0.5, 0.1116], ["Ga", 0.6667, 0.8333, 0.1116], ["Ga", 0.5, 0.0, 0.1116], ["Ga", 0.6667, 0.3333, 0.1116], ["Ga", 0.8333, 0.6667, 0.1116], ["Ga", 0.8333, 0.1667, 0.1116], ["N", 0.1667, 0.6667, 0.1253], ["N", 0.3333, 1.0, 0.1253], ["N", 0.1667, 0.1667, 0.1253], ["N", 0.3333, 0.5, 0.1253], ["N", 0.5, 0.8333, 0.1253], ["N", 0.5, 0.3333, 0.1253], ["N", 0.6667, 0.6667, 0.1253], ["N", 0.8333, 1.0, 0.1253], ["N", 0.6667, 0.1667, 0.1253], ["N", 0.8333, 0.5, 0.1253], ["N", 0.0, 0.8333, 0.1253], ["N", 1.0, 0.3333, 0.1253], ["Ga", 0.1667, 0.6667, 0.1673], ["Ga", 0.3333, 1.0, 0.1673], ["Ga", 0.1667, 0.1667, 0.1673], ["Ga", 0.3333, 0.5, 0.1673], ["Ga", 0.5, 0.8333, 0.1673], ["Ga", 0.5, 0.3333, 0.1673], ["Ga", 0.6667, 0.6667, 0.1673], ["Ga", 0.8333, 1.0, 0.1673], ["Ga", 0.6667, 0.1667, 0.1673], ["Ga", 0.8333, 0.5, 0.1673], ["Ga", 0.0, 0.8333, 0.1673], ["Ga", 1.0, 0.3333, 0.1673], ["N", 0.0, 0.5, 0.1811], ["N", 0.1667, 0.8333, 0.1811], ["N", 0.0, 0.0, 0.1811], ["N", 0.1667, 0.3333, 0.1811], ["N", 0.3333, 0.6667, 0.1811], ["N", 0.3333, 0.1667, 0.1811], ["N", 0.5, 0.5, 0.1811], ["N", 0.6667, 0.8333, 0.1811], ["N", 0.5, 0.0, 0.1811], ["N", 0.6667, 0.3333, 0.1811], ["N", 0.8333, 0.6667, 0.1811], ["N", 0.8333, 0.1667, 0.1811], ["Ga", 0.0, 0.5, 0.2231], ["Ga", 0.1667, 0.8333, 0.2231], ["Ga", 0.0, 0.0, 0.2231], ["Ga", 0.1667, 0.3333, 0.2231], ["Ga", 0.3333, 0.6667, 0.2231], ["Ga", 0.3333, 0.1667, 0.2231], ["Ga", 0.5, 0.5, 0.2231], ["Ga", 0.6667, 0.8333, 0.2231], ["Ga", 0.5, 0.0, 0.2231], ["Ga", 0.6667, 0.3333, 0.2231], ["Ga", 0.8333, 0.6667, 0.2231], ["Ga", 0.8333, 0.1667, 0.2231], ["N", 0.1667, 0.6667, 0.2369], ["N", 0.3333, 1.0, 0.2369], ["N", 0.1667, 0.1667, 0.2369], ["N", 0.3333, 0.5, 0.2369], ["N", 0.5, 0.8333, 0.2369], ["N", 0.5, 0.3333, 0.2369], ["N", 0.6667, 0.6667, 0.2369], ["N", 0.8333, 1.0, 0.2369], ["N", 0.6667, 0.1667, 0.2369], ["N", 0.8333, 0.5, 0.2369], ["N", 0.0, 0.8333, 0.2369], ["N", 1.0, 0.3333, 0.2369], ["H", 0.3333, 1.0, 0.2588], ["H", 0.1667, 0.1667, 0.2588], ["H", 0.3333, 0.5, 0.2588], ["H", 0.5, 0.8333, 0.2588], ["H", 0.6667, 0.6667, 0.2588], ["H", 0.6667, 0.1667, 0.2588], ["H", 0.8333, 0.5, 0.2588], ["H", 0.0, 0.8333, 0.2588], ["H", 1.0, 0.3333, 0.2588], ["Ti", 0.4841, 0.6258, 0.9403], ["Ti", 0.4941, 0.8308, 0.8334], ["O", 0.0796, 0.6223, 0.8342], ["O", 0.4732, 0.4264, 0.8151], ["O", 0.7536, 0.7242, 0.7717], ["O", 0.081, 0.489, 0.7433], ["O", 0.4817, 0.7101, 0.8089], ["O", 0.8421, 0.4499, 0.6958], ["O", 0.7733, 0.484, 0.9099], ["O", 0.8913, 0.3673, 0.8647], ["Ti", 0.17, 0.0523, 0.8636], ["Ti", 0.3371, 0.9824, 0.9459], ["O", 0.1937, 0.895, 0.8576], ["O", 0.0054, 0.9887, 0.8441], ["O", 0.9855, 0.7517, 0.8017], ["O", 0.6938, 0.9442, 0.7218], ["O", 0.7452, 0.2184, 0.7521], ["O", 0.0485, 0.7562, 0.9068], ["O", 0.6957, 0.3161, 0.6445], ["Ti", 0.1525, 0.5028, 0.6638], ["O", 0.1494, 0.6591, 0.6851], ["Ti", 0.3931, 0.9679, 0.7825], ["O", 0.15, 0.3384, 0.9591], ["O", 0.9925, 0.3775, 0.8049], ["O", 0.7729, 0.4615, 0.7692], ["O", 0.3522, 0.2425, 0.6453], ["Ti", 0.0125, 0.5497, 0.7119], ["O", 0.9997, 0.1555, 0.7216], ["O", 0.5841, 0.4862, 0.7432], ["Y", 0.9032, 0.8144, 0.9268], ["Ti", 0.8613, 0.4873, 0.9434], ["O", 0.8624, 0.7007, 0.6433], ["O", 0.1962, 0.4523, 0.858], ["O", 0.4745, 0.1729, 0.7752], ["O", 0.7879, 0.1041, 0.9612], ["O", 0.0392, 0.5334, 0.964], ["Ti", 0.1989, 0.7848, 0.89], ["O", 0.6529, 0.6632, 0.922], ["O", 0.3149, 0.6515, 0.6403], ["O", 0.936, 0.1519, 0.8837], ["Ti", 0.3222, 0.5906, 0.8821], ["O", 0.5, 0.424, 0.6861], ["O", 0.7813, 0.1717, 0.6941], ["O", 0.2398, 0.7738, 0.7904], ["O", 0.3038, 0.2197, 0.8472], ["Y", 0.8153, 0.0132, 0.67], ["O", 0.4588, 0.3169, 0.9007], ["O", 0.6197, 0.3807, 0.8566], ["Ti", 0.4789, 0.7842, 0.6574], ["O", 0.847, 0.0599, 0.7699], ["O", 0.4917, 0.5734, 0.869], ["O", 0.8387, 0.0797, 0.8284], ["Ti", 0.362, 0.4103, 0.6571], ["O", 0.4967, 0.988, 0.9606], ["O", 0.727, 0.9443, 0.9103], ["O", 0.1847, 0.3689, 0.6403], ["O", 0.4761, 0.7353, 0.9086], ["Y", 0.0098, 0.5662, 0.7792], ["Ti", 0.9936, 0.8532, 0.6609], ["Ti", 0.8545, 0.9949, 0.8622], ["O", 0.3207, 0.6305, 0.9609], ["O", 0.3014, 0.4844, 0.6874], ["Ti", 0.5042, 0.8234, 0.7233], ["O", 0.9259, 0.9201, 0.6917], ["O", 0.0349, 0.3928, 0.6912], ["O", 0.9605, 0.3821, 0.9231], ["Ti", 0.2735, 0.881, 0.6736], ["O", 0.1562, 0.8535, 0.6414], ["O", 0.75, 0.6694, 0.7101], ["Y", 0.3054, 0.2255, 0.7947], ["O", 0.1543, 0.0822, 0.9], ["O", 0.3482, 0.7496, 0.8605], ["O", 0.3919, 0.0625, 0.6776], ["O", 0.4925, 0.5497, 0.6372], ["O", 0.6723, 0.1923, 0.9024], ["O", 0.4686, 0.6512, 0.7367], ["Ti", 0.8318, 0.3227, 0.6671], ["Ti", 0.6522, 0.9689, 0.9414], ["O", 0.5666, 0.7372, 0.6872], ["Ti", 0.4238, 0.2263, 0.6918], ["Ti", 0.934, 0.1845, 0.7985], ["Ti", 0.1502, 0.8169, 0.8184], ["O", 0.4437, 0.9221, 0.6412], ["O", 0.6551, 0.8695, 0.6392], ["Ti", 0.6271, 0.3331, 0.8938], ["O", 0.0801, 0.159, 0.7987], ["O", 0.6124, 0.8041, 0.9623], ["Ti", 0.8151, 0.1218, 0.7321], ["O", 0.2579, 0.1917, 0.7092], ["O", 0.4605, 0.4707, 0.9607], ["Y", 0.9409, 0.9185, 0.7885], ["O", 0.3063, 0.3804, 0.7654], ["O", 0.1943, 0.8446, 0.9628], ["O", 0.6494, 0.8734, 0.8563], ["O", 0.9956, 0.4714, 0.6416], ["Ti", 0.5673, 0.5881, 0.708], ["O", 0.9852, 0.9694, 0.9589], ["O", 0.4958, 0.9748, 0.8125], ["O", 0.4086, 0.8341, 0.6912], ["Ti", 0.7807, 0.6161, 0.7464], ["Ti", 0.6349, 0.746, 0.8884], ["Y", 0.2789, 0.2663, 0.9296], ["Ti", 0.0802, 0.0258, 0.7158], ["Ti", 0.8598, 0.2574, 0.8956], ["O", 0.0683, 0.9703, 0.7509], ["Ti", 0.1561, 0.4934, 0.94], ["O", 0.55, 0.2456, 0.718], ["O", 0.8601, 0.6437, 0.9603], ["O", 0.857, 0.1856, 0.6418], ["Y", 0.5035, 0.5728, 0.7786], ["O", 0.7263, 0.3507, 0.963], ["O", 0.1908, 0.6155, 0.9047], ["Ti", 0.0442, 0.4521, 0.8419], ["O", 0.2439, 0.998, 0.8023], ["O", 0.3083, 0.4762, 0.9166], ["O", 0.3398, 0.1457, 0.9594], ["O", 0.3359, 0.9369, 0.9089], ["Ti", 0.6306, 0.2911, 0.7532], ["O", 0.9704, 0.6534, 0.7385], ["O", 0.8255, 0.8234, 0.8812], ["O", 0.1358, 0.9005, 0.6933], ["Ti", 0.467, 0.3986, 0.8531], ["O", 0.9869, 0.9928, 0.6405], ["O", 0.4478, 0.906, 0.7505], ["Y", 0.1886, 0.3727, 0.7272]]}, "structure_after_r2scan": {"lattice_angstrom": [[9.567, 5.524, 0.0], [-9.567, 5.524, 0.0], [0.0, 0.0, 46.561]], "sites_fractional": [["Ga", 0.9994, 0.5008, 0.6033], ["Ga", 0.1711, 0.8423, 0.6022], ["Ga", 0.0015, 0.0042, 0.601], ["Ga", 0.1663, 0.3388, 0.6017], ["Ga", 0.3323, 0.6661, 0.6014], ["Ga", 0.3345, 0.177, 0.6029], ["Ga", 0.5044, 0.5071, 0.6], ["Ga", 0.6678, 0.8404, 0.6023], ["Ga", 0.4978, 0.002, 0.6027], ["Ga", 0.6707, 0.3342, 0.604], ["Ga", 0.8401, 0.6727, 0.6036], ["Ga", 0.8365, 0.1712, 0.6029], ["N", 0.1662, 0.6709, 0.5898], ["N", 0.3363, 0.0101, 0.5889], ["N", 0.1665, 0.1721, 0.5884], ["N", 0.3343, 0.5034, 0.5872], ["N", 0.4981, 0.8347, 0.5885], ["N", 0.5069, 0.3388, 0.5891], ["N", 0.6741, 0.6756, 0.5895], ["N", 0.8343, 0.0041, 0.5885], ["N", 0.6666, 0.1657, 0.5893], ["N", 0.8347, 0.5035, 0.5897], ["N", 0.0039, 0.8384, 0.588], ["N", 0.0006, 0.3372, 0.5881], ["Ga", 0.166, 0.6669, 0.5473], ["Ga", 0.3339, 0.0017, 0.547], ["Ga", 0.1668, 0.1675, 0.5467], ["Ga", 0.3329, 0.5002, 0.5461], ["Ga", 0.4998, 0.8336, 0.5468], ["Ga", 0.5014, 0.3335, 0.5471], ["Ga", 0.6687, 0.6686, 0.5471], ["Ga", 0.8335, 0.0009, 0.5468], ["Ga", 0.6667, 0.1664, 0.5474], ["Ga", 0.8334, 0.5004, 0.5475], ["Ga", 0.0004, 0.8337, 0.5467], ["Ga", 0.0, 0.3337, 0.5467], ["N", 0.0, 0.5, 0.5331], ["N", 0.1667, 0.8333, 0.5331], ["N", 0.0, 0.0, 0.5331], ["N", 0.1667, 0.3333, 0.5331], ["N", 0.3333, 0.6667, 0.5331], ["N", 0.3333, 0.1667, 0.5331], ["N", 0.5, 0.5, 0.5331], ["N", 0.6667, 0.8333, 0.5331], ["N", 0.5, 0.0, 0.5331], ["N", 0.6667, 0.3333, 0.5331], ["N", 0.8333, 0.6667, 0.5331], ["N", 0.8333, 0.1667, 0.5331], ["Ga", 0.0, 0.5, 0.491], ["Ga", 0.1667, 0.8333, 0.491], ["Ga", 0.0, 0.0, 0.491], ["Ga", 0.1667, 0.3333, 0.491], ["Ga", 0.3333, 0.6667, 0.491], ["Ga", 0.3333, 0.1667, 0.491], ["Ga", 0.5, 0.5, 0.491], ["Ga", 0.6667, 0.8333, 0.491], ["Ga", 0.5, 0.0, 0.491], ["Ga", 0.6667, 0.3333, 0.491], ["Ga", 0.8333, 0.6667, 0.491], ["Ga", 0.8333, 0.1667, 0.491], ["N", 0.1667, 0.6667, 0.4773], ["N", 0.3333, 1.0, 0.4773], ["N", 0.1667, 0.1667, 0.4773], ["N", 0.3333, 0.5, 0.4773], ["N", 0.5, 0.8333, 0.4773], ["N", 0.5, 0.3333, 0.4773], ["N", 0.6667, 0.6667, 0.4773], ["N", 0.8333, 1.0, 0.4773], ["N", 0.6667, 0.1667, 0.4773], ["N", 0.8333, 0.5, 0.4773], ["N", 0.0, 0.8333, 0.4773], ["N", 1.0, 0.3333, 0.4773], ["Ga", 0.1667, 0.6667, 0.4353], ["Ga", 0.3333, 1.0, 0.4353], ["Ga", 0.1667, 0.1667, 0.4353], ["Ga", 0.3333, 0.5, 0.4353], ["Ga", 0.5, 0.8333, 0.4353], ["Ga", 0.5, 0.3333, 0.4353], ["Ga", 0.6667, 0.6667, 0.4353], ["Ga", 0.8333, 1.0, 0.4353], ["Ga", 0.6667, 0.1667, 0.4353], ["Ga", 0.8333, 0.5, 0.4353], ["Ga", 0.0, 0.8333, 0.4353], ["Ga", 1.0, 0.3333, 0.4353], ["N", 0.0, 0.5, 0.4215], ["N", 0.1667, 0.8333, 0.4215], ["N", 0.0, 0.0, 0.4215], ["N", 0.1667, 0.3333, 0.4215], ["N", 0.3333, 0.6667, 0.4215], ["N", 0.3333, 0.1667, 0.4215], ["N", 0.5, 0.5, 0.4215], ["N", 0.6667, 0.8333, 0.4215], ["N", 0.5, 0.0, 0.4215], ["N", 0.6667, 0.3333, 0.4215], ["N", 0.8333, 0.6667, 0.4215], ["N", 0.8333, 0.1667, 0.4215], ["Ga", 0.0, 0.5, 0.3795], ["Ga", 0.1667, 0.8333, 0.3795], ["Ga", 0.0, 0.0, 0.3795], ["Ga", 0.1667, 0.3333, 0.3795], ["Ga", 0.3333, 0.6667, 0.3795], ["Ga", 0.3333, 0.1667, 0.3795], ["Ga", 0.5, 0.5, 0.3795], ["Ga", 0.6667, 0.8333, 0.3795], ["Ga", 0.5, 0.0, 0.3795], ["Ga", 0.6667, 0.3333, 0.3795], ["Ga", 0.8333, 0.6667, 0.3795], ["Ga", 0.8333, 0.1667, 0.3795], ["N", 0.1667, 0.6667, 0.3657], ["N", 0.3333, 1.0, 0.3657], ["N", 0.1667, 0.1667, 0.3657], ["N", 0.3333, 0.5, 0.3657], ["N", 0.5, 0.8333, 0.3657], ["N", 0.5, 0.3333, 0.3657], ["N", 0.6667, 0.6667, 0.3657], ["N", 0.8333, 1.0, 0.3657], ["N", 0.6667, 0.1667, 0.3657], ["N", 0.8333, 0.5, 0.3657], ["N", 0.0, 0.8333, 0.3657], ["N", 1.0, 0.3333, 0.3657], ["H", 0.3333, 1.0, 0.3438], ["H", 0.1667, 0.1667, 0.3438], ["H", 0.3333, 0.5, 0.3438], ["H", 0.5, 0.8333, 0.3438], ["H", 0.6667, 0.6667, 0.3438], ["H", 0.6667, 0.1667, 0.3438], ["H", 0.8333, 0.5, 0.3438], ["H", 0.0, 0.8333, 0.3438], ["H", 1.0, 0.3333, 0.3438], ["Ga", 0.0013, 0.4986, 0.003], ["Ga", 0.1637, 0.8283, 0.0017], ["Ga", 0.9902, 0.9872, 0.9964], ["Ga", 0.1622, 0.3282, 0.9985], ["Ga", 0.3287, 0.6602, 0.0], ["Ga", 0.3306, 0.161, 0.9991], ["Ga", 0.4945, 0.4927, 0.9993], ["Ga", 0.6637, 0.8278, 0.0005], ["Ga", 0.4982, 0.9961, 0.0022], ["Ga", 0.6685, 0.3297, 0.001], ["Ga", 0.8358, 0.6611, 0.9998], ["Ga", 0.8281, 0.1587, 0.0019], ["N", 0.1679, 0.6648, 0.0151], ["N", 0.3323, 0.998, 0.0143], ["N", 0.1611, 0.1594, 0.0113], ["N", 0.329, 0.4933, 0.0139], ["N", 0.4958, 0.8273, 0.0141], ["N", 0.4984, 0.3283, 0.0127], ["N", 0.6651, 0.6601, 0.0123], ["N", 0.8299, 0.9923, 0.0143], ["N", 0.6631, 0.1623, 0.015], ["N", 0.8333, 0.4959, 0.0153], ["N", 0.9981, 0.8283, 0.0141], ["N", 0.9966, 0.327, 0.0136], ["Ga", 0.1676, 0.6672, 0.0565], ["Ga", 0.3333, 0.0003, 0.056], ["Ga", 0.1652, 0.1652, 0.0544], ["Ga", 0.3325, 0.4989, 0.0555], ["Ga", 0.4993, 0.8322, 0.0559], ["Ga", 0.4996, 0.3327, 0.0553], ["Ga", 0.6667, 0.6657, 0.0551], ["Ga", 0.8335, 0.9985, 0.0557], ["Ga", 0.6663, 0.1665, 0.0564], ["Ga", 0.8333, 0.5001, 0.0564], ["Ga", 0.9995, 0.8332, 0.0555], ["Ga", 0.0001, 0.3323, 0.0558], ["N", 0.0, 0.5, 0.0695], ["N", 0.1667, 0.8333, 0.0695], ["N", 0.0, 0.0, 0.0695], ["N", 0.1667, 0.3333, 0.0695], ["N", 0.3333, 0.6667, 0.0695], ["N", 0.3333, 0.1667, 0.0695], ["N", 0.5, 0.5, 0.0695], ["N", 0.6667, 0.8333, 0.0695], ["N", 0.5, 0.0, 0.0695], ["N", 0.6667, 0.3333, 0.0695], ["N", 0.8333, 0.6667, 0.0695], ["N", 0.8333, 0.1667, 0.0695], ["Ga", 0.0, 0.5, 0.1116], ["Ga", 0.1667, 0.8333, 0.1116], ["Ga", 0.0, 0.0, 0.1116], ["Ga", 0.1667, 0.3333, 0.1116], ["Ga", 0.3333, 0.6667, 0.1116], ["Ga", 0.3333, 0.1667, 0.1116], ["Ga", 0.5, 0.5, 0.1116], ["Ga", 0.6667, 0.8333, 0.1116], ["Ga", 0.5, 0.0, 0.1116], ["Ga", 0.6667, 0.3333, 0.1116], ["Ga", 0.8333, 0.6667, 0.1116], ["Ga", 0.8333, 0.1667, 0.1116], ["N", 0.1667, 0.6667, 0.1253], ["N", 0.3333, 1.0, 0.1253], ["N", 0.1667, 0.1667, 0.1253], ["N", 0.3333, 0.5, 0.1253], ["N", 0.5, 0.8333, 0.1253], ["N", 0.5, 0.3333, 0.1253], ["N", 0.6667, 0.6667, 0.1253], ["N", 0.8333, 1.0, 0.1253], ["N", 0.6667, 0.1667, 0.1253], ["N", 0.8333, 0.5, 0.1253], ["N", 0.0, 0.8333, 0.1253], ["N", 1.0, 0.3333, 0.1253], ["Ga", 0.1667, 0.6667, 0.1673], ["Ga", 0.3333, 1.0, 0.1673], ["Ga", 0.1667, 0.1667, 0.1673], ["Ga", 0.3333, 0.5, 0.1673], ["Ga", 0.5, 0.8333, 0.1673], ["Ga", 0.5, 0.3333, 0.1673], ["Ga", 0.6667, 0.6667, 0.1673], ["Ga", 0.8333, 1.0, 0.1673], ["Ga", 0.6667, 0.1667, 0.1673], ["Ga", 0.8333, 0.5, 0.1673], ["Ga", 0.0, 0.8333, 0.1673], ["Ga", 1.0, 0.3333, 0.1673], ["N", 0.0, 0.5, 0.1811], ["N", 0.1667, 0.8333, 0.1811], ["N", 0.0, 0.0, 0.1811], ["N", 0.1667, 0.3333, 0.1811], ["N", 0.3333, 0.6667, 0.1811], ["N", 0.3333, 0.1667, 0.1811], ["N", 0.5, 0.5, 0.1811], ["N", 0.6667, 0.8333, 0.1811], ["N", 0.5, 0.0, 0.1811], ["N", 0.6667, 0.3333, 0.1811], ["N", 0.8333, 0.6667, 0.1811], ["N", 0.8333, 0.1667, 0.1811], ["Ga", 0.0, 0.5, 0.2231], ["Ga", 0.1667, 0.8333, 0.2231], ["Ga", 0.0, 0.0, 0.2231], ["Ga", 0.1667, 0.3333, 0.2231], ["Ga", 0.3333, 0.6667, 0.2231], ["Ga", 0.3333, 0.1667, 0.2231], ["Ga", 0.5, 0.5, 0.2231], ["Ga", 0.6667, 0.8333, 0.2231], ["Ga", 0.5, 0.0, 0.2231], ["Ga", 0.6667, 0.3333, 0.2231], ["Ga", 0.8333, 0.6667, 0.2231], ["Ga", 0.8333, 0.1667, 0.2231], ["N", 0.1667, 0.6667, 0.2369], ["N", 0.3333, 1.0, 0.2369], ["N", 0.1667, 0.1667, 0.2369], ["N", 0.3333, 0.5, 0.2369], ["N", 0.5, 0.8333, 0.2369], ["N", 0.5, 0.3333, 0.2369], ["N", 0.6667, 0.6667, 0.2369], ["N", 0.8333, 1.0, 0.2369], ["N", 0.6667, 0.1667, 0.2369], ["N", 0.8333, 0.5, 0.2369], ["N", 0.0, 0.8333, 0.2369], ["N", 1.0, 0.3333, 0.2369], ["H", 0.3333, 1.0, 0.2588], ["H", 0.1667, 0.1667, 0.2588], ["H", 0.3333, 0.5, 0.2588], ["H", 0.5, 0.8333, 0.2588], ["H", 0.6667, 0.6667, 0.2588], ["H", 0.6667, 0.1667, 0.2588], ["H", 0.8333, 0.5, 0.2588], ["H", 0.0, 0.8333, 0.2588], ["H", 1.0, 0.3333, 0.2588], ["Ti", 0.4774, 0.6337, 0.9397], ["Ti", 0.4719, 0.8303, 0.8331], ["O", 0.0519, 0.6298, 0.8467], ["O", 0.4531, 0.4267, 0.8138], ["O", 0.7303, 0.713, 0.7694], ["O", 0.0398, 0.4596, 0.7452], ["O", 0.4616, 0.7148, 0.8076], ["O", 0.8342, 0.443, 0.6932], ["O", 0.7862, 0.5117, 0.9101], ["O", 0.841, 0.3604, 0.8691], ["Ti", 0.1662, 0.0592, 0.8636], ["Ti", 0.3285, 0.9781, 0.9449], ["O", 0.1952, 0.9072, 0.858], ["O", 0.9961, 0.9778, 0.8438], ["O", 0.9438, 0.7295, 0.8046], ["O", 0.6595, 0.9435, 0.7334], ["O", 0.7538, 0.2025, 0.765], ["O", 0.0386, 0.7667, 0.905], ["O", 0.7043, 0.3182, 0.6422], ["Ti", 0.1566, 0.5059, 0.667], ["O", 0.1447, 0.6417, 0.6897], ["Ti", 0.3447, 0.954, 0.785], ["O", 0.1535, 0.3364, 0.9582], ["O", 0.9512, 0.3757, 0.8107], ["O", 0.7335, 0.4501, 0.7738], ["O", 0.3271, 0.2233, 0.6407], ["Ti", 0.9945, 0.5331, 0.7128], ["O", 0.9833, 0.1303, 0.7124], ["O", 0.5337, 0.4736, 0.7407], ["Y", 0.8739, 0.7851, 0.9266], ["Ti", 0.8498, 0.4746, 0.9436], ["O", 0.8835, 0.7021, 0.6422], ["O", 0.1596, 0.4458, 0.8598], ["O", 0.4398, 0.1572, 0.779], ["O", 0.7825, 0.1111, 0.9642], ["O", 0.027, 0.5188, 0.9633], ["Ti", 0.1815, 0.7784, 0.8883], ["O", 0.6341, 0.6553, 0.9188], ["O", 0.3302, 0.6704, 0.6423], ["O", 0.9025, 0.1597, 0.8686], ["Ti", 0.297, 0.5808, 0.8809], ["O", 0.4892, 0.4132, 0.6877], ["O", 0.7709, 0.1603, 0.6961], ["O", 0.194, 0.7524, 0.7951], ["O", 0.3045, 0.218, 0.8462], ["Y", 0.8395, 0.0219, 0.6714], ["O", 0.4798, 0.3445, 0.8952], ["O", 0.6309, 0.4106, 0.8508], ["Ti", 0.4811, 0.8174, 0.659], ["O", 0.9117, 0.1026, 0.7634], ["O", 0.4719, 0.5731, 0.8664], ["O", 0.8065, 0.0107, 0.8154], ["Ti", 0.353, 0.3825, 0.657], ["O", 0.4914, 0.9911, 0.9611], ["O", 0.7275, 0.0274, 0.9099], ["O", 0.1891, 0.3766, 0.6409], ["O", 0.4763, 0.748, 0.9077], ["Y", 0.9727, 0.5534, 0.7799], ["Ti", 0.0082, 0.8566, 0.6602], ["Ti", 0.8379, 0.9875, 0.8555], ["O", 0.313, 0.6289, 0.9604], ["O", 0.2995, 0.4731, 0.6902], ["Ti", 0.4732, 0.8291, 0.7259], ["O", 0.9232, 0.8922, 0.6913], ["O", 0.0275, 0.3808, 0.6913], ["O", 0.9481, 0.3577, 0.922], ["Ti", 0.3238, 0.9674, 0.672], ["O", 0.1799, 0.8818, 0.6414], ["O", 0.7046, 0.6613, 0.7099], ["Y", 0.2805, 0.2258, 0.7963], ["O", 0.1676, 0.1096, 0.8994], ["O", 0.3304, 0.7414, 0.8603], ["O", 0.4283, 0.1409, 0.6851], ["O", 0.4879, 0.5237, 0.6386], ["O", 0.6513, 0.2129, 0.9037], ["O", 0.4343, 0.6543, 0.7377], ["Ti", 0.8323, 0.3202, 0.6654], ["Ti", 0.6493, 0.9828, 0.9439], ["O", 0.5379, 0.7538, 0.6905], ["Ti", 0.4444, 0.2669, 0.7115], ["Ti", 0.9153, 0.185, 0.7979], ["Ti", 0.1079, 0.8023, 0.8219], ["O", 0.4599, 0.9669, 0.6421], ["O", 0.6539, 0.8739, 0.6414], ["Ti", 0.657, 0.3675, 0.8883], ["O", 0.0707, 0.1907, 0.8066], ["O", 0.613, 0.8081, 0.9609], ["Ti", 0.7999, 0.1196, 0.7336], ["O", 0.2558, 0.1965, 0.72], ["O", 0.4642, 0.4799, 0.9598], ["Y", 0.9193, 0.9092, 0.7886], ["O", 0.2748, 0.3789, 0.7673], ["O", 0.1876, 0.8413, 0.9626], ["O", 0.6295, 0.8751, 0.8559], ["O", 0.0018, 0.4746, 0.6426], ["Ti", 0.5198, 0.5839, 0.7077], ["O", 0.943, 0.9343, 0.9598], ["O", 0.4585, 0.9688, 0.8139], ["O", 0.4038, 0.8761, 0.6919], ["Ti", 0.74, 0.5973, 0.7441], ["Ti", 0.6091, 0.7384, 0.8855], ["Y", 0.3096, 0.2873, 0.9277], ["Ti", 0.0737, 0.0175, 0.7161], ["Ti", 0.8228, 0.2234, 0.8975], ["O", 0.0445, 0.9501, 0.7504], ["Ti", 0.1444, 0.4819, 0.9393], ["O", 0.592, 0.2637, 0.7295], ["O", 0.852, 0.6294, 0.9612], ["O", 0.8592, 0.1828, 0.6421], ["Y", 0.471, 0.567, 0.7784], ["O", 0.7102, 0.3406, 0.9624], ["O", 0.1769, 0.6117, 0.9056], ["Ti", 0.9994, 0.4475, 0.8477], ["O", 0.1942, 0.9813, 0.802], ["O", 0.3066, 0.4828, 0.9156], ["O", 0.3336, 0.1442, 0.9585], ["O", 0.3237, 0.927, 0.9086], ["Ti", 0.6271, 0.2651, 0.766], ["O", 0.9274, 0.6266, 0.7386], ["O", 0.8055, 0.8451, 0.884], ["O", 0.1648, 0.9378, 0.692], ["Ti", 0.4653, 0.4014, 0.8519], ["O", 0.9892, 0.9931, 0.6407], ["O", 0.3951, 0.8963, 0.7521], ["Y", 0.1592, 0.3484, 0.7279]]}, "definitions": "The barrier for holes is the channel's valence edge less the insulator's, and that for electrons is the insulator's conduction edge less the channel's. By our own rule, the glass's valence edge passes over one filled level for every 20 anions, which in oxides usually puts it 0.2 to 0.7 eV under the highest, and with nitrogen can put it further. Its conduction edge passes over up to as many empty levels that are spread over fewer than ten atoms.", "notes_on_the_results": {"known_limit": "Against 12 measured cases on GaN and SiC, ten of this method's conduction edges were within about 0.8 eV, as often high as low. MgO's was about 3 eV too low, and that of an oxide of Al and Ti 1.5 eV too high. So a change in the barrier for electrons between insulators was no better than predicting none. "}, "run_times": ["r²SCAN and HSE06 on the channel's crystal (4 atoms): 11 s on 16 vCPUs (Intel Xeon).", "melt, quench and vibrations of the glass with PET-MAD, 6 runs (116 atoms): 1,840 to 1,941 s each on 4 vCPUs (AMD EPYC).", "r²SCAN relaxation of the glass in the DFT code, 6 runs (116 atoms): 172 to 366 s each on 16 vCPUs (AMD EPYC).", "levels of the glass in the DFT code, once with HSE06 and twice with dielectric-dependent PBE0, 6 runs (116 atoms): 298 to 775 s each on 16 vCPUs (AMD EPYC, Intel Xeon).", "melt and quench of the insulator on the channel with PET-MAD, 10 runs (293 atoms): 1,028 to 1,683 s each on 16 vCPUs (AMD EPYC).", "r²SCAN relaxation of the stack in the DFT code, 10 runs (383 atoms): 350 to 833 s each on 16 vCPUs (AMD EPYC)."]}